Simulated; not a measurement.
{"formula": "Zr3CoIr2Ga2Al", "space_group": "Amm2", "property": "plasma frequency and Fermi velocity", "method": {"name": "r²SCAN", "program": "The DFT code and BoltzTraP2 26.3.1", "known_error": "In our tests on 28 metals, its plasma frequencies missed the measured ones by 13% in the median and were mostly too high, most of all in the magnets Fe and FeSn, at 1.7 and 2.6 times the measured."}, "notes": ["BoltzTraP2 interpolated the bands from 1605 irreducible k-points. The sums over the Fermi surface are at 300 K, without spin–orbit coupling. The plasma frequency is Drude's, unscreened. All electrons are taken to have one mean free path λ, which isn't calculated. Correlations that make electrons heavier are left out.", "These are the figures of the magnetic order that is given, and can change much with that order.", "The remaining notes are on the crystal's structure and ground state.", "r²SCAN puts the magnetic metals Cr, Fe and Co too low in energy beside many of their compounds, so one that has been made can seem unstable, most of all where that element is among its competing phases.", "r²SCAN can give a metal moments that are too large, or that the real one lacks, and can choose the wrong order."], "caution": "The crystal's structure or ground state is in some doubt; see the notes after the results.", "values": {"plasma_frequency_eV": 2.31, "rms_fermi_velocity_1e5_m_per_s": 2.61, "resistivity_times_mean_free_path_1e-16_ohm_m2": 27.5, "lowest_plasma_frequency_eV": 1.7, "highest_plasma_frequency_eV": 3.2, "resistivity_times_mean_free_path_along_best_axis_1e-16_ohm_m2": 16.0, "resistivity_times_mean_free_path_along_worst_axis_1e-16_ohm_m2": 44.5, "spin_polarisation_of_current_percent": -7}, "structure": {"cell": {"a": 3.289, "b": 12.587, "c": 7.229}, "sites": [["Zr", "2a", 0, 0, 0], ["Zr", "4d", 0, 0.1972, 0.4176], ["Co", "2a", 0, 0, 0.6122], ["Ir", "4e", 0.5, 0.1647, 0.1158], ["Ga", "4e", 0.5, 0.1307, 0.7411], ["Al", "2b", 0.5, 0, 0.3528]], "relaxed_in": "r²SCAN", "starting_structure": "a calculated one from the Open Quantum Materials Database"}, "ground_state": {"method": "r²SCAN", "program": "dft", "energy_above_hull_meV_per_atom": 17, "magnetic_order": "ferromagnetic", "kind_of_order_is_decided_in_this_method": false}, "notes_on_the_results": {"notes": ["The plasma frequency is 3.20 eV along a, 1.72 along b and 1.70 along c, with a root mean square of 2.31.", "The resistivity times λ is 16.0 × 10⁻¹⁶ Ω m² along a, 41.4 along b and 44.5 along c, with a harmonic mean of 27.5.", "The mean plasma frequency is 1.58 eV for the majority spin and 1.69 eV for the minority spin, which add in squares. In these sums the two spins have 0.26 and 0.24 states per eV and atom, with root-mean-square velocities of 2.45 and 2.77 × 10⁵ m/s. With one relaxation time, the current's spin polarisation is 7%, in favour of the minority spin.", "The remaining notes are on the crystal's structure and ground state.", "The magnetic order is undecided, since the lowest states are too close to rank with confidence."]}, "run_times": {"this_property": ["r²SCAN single point with band energies, 8 runs (9 atoms, 624 k-points, spin-polarised): from 29 s (bands at 100 k-points) to 64 s (bands at 320 k-points) on 16 vCPUs (AMD EPYC), summing to 7.1 min.", "BoltzTraP2, band interpolation and Boltzmann transport, 4 runs (9 atoms, 12 bands): from 8 s (100 irreducible k-points) to 22 s (1,605 irreducible k-points) on 4 vCPUs (AMD EPYC), summing to 48 s.", "Together these used 1.9 vCPU-hours."]}}